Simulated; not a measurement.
{"formula": "C28H34N4O4", "space_group": "P-1", "property": "refractive index and optical absorption", "method": {"name": "r²SCAN+rVV10 by independent particles, moved to HSE06's gap, without excitons, local fields, phonons or spin–orbit coupling", "program": "dft", "known_error": "In our tests on three crystals of molecules or rare-gas atoms the refractive index was 6 to 9% too high, partly because their relaxed cells are denser than the measured ones."}, "notes": ["Local fields, which are strong in a molecule or a molecular ion, would lower the index most along its bonds, and can halve the birefringence, though they hardly changed a carbonate's.", "The onsets rest on HSE06's gap, which is too narrow in such crystals, and leave out excitons, which lower a real edge and so take back much of that error, or reverse it. In our two tests, that gap lay 0.3 and 0.4 eV above the measured edge of absorption.", "Coordinates of k are in the reciprocal axes of the conventional cell.", "The remaining notes are on the crystal's structure and ground state.", "In a crystal of molecules, the gap in r²SCAN+rVV10 was typically 35 to 45% narrower than by G₀W₀ in our tests."], "structure": {"cell": {"a": 8.016, "b": 7.834, "c": 10.44, "alpha": 111.58, "beta": 91.11, "gamma": 97.2}, "sites": [["C", "2i", 0.0028, 0.2735, 0.3875], ["C", "2i", 0.0236, 0.719, 0.1765], ["C", "2i", 0.0439, 0.1899, 0.9159], ["C", "2i", 0.042, 0.6333, 0.6961], ["C", "2i", 0.1195, 0.8543, 0.5888], ["C", "2i", 0.1722, 0.31, 0.4489], ["C", "2i", 0.2039, 0.6674, 0.757], ["C", "2i", 0.2089, 0.788, 0.225], ["C", "2i", 0.227, 0.2641, 0.9692], ["C", "2i", 0.2808, 0.8901, 0.6494], ["C", "2i", 0.2896, 0.1728, 0.0635], ["C", "2i", 0.324, 0.7975, 0.7348], ["C", "2i", 0.4259, 0.4385, 0.4993], ["C", "2i", 0.4689, 0.2507, 0.1198], ["H", "2i", 0.0061, 0.5685, 0.1191], ["H", "2i", 0.0341, 0.7897, -0.0041], ["H", "2i", 0.0316, 0.0397, 0.8594], ["H", "2i", 0.0531, 0.2573, 0.7343], ["H", "2i", 0.0504, 0.468, 0.2869], ["H", "2i", 0.0888, 0.9269, 0.5231], ["H", "2i", 0.2086, 0.1922, 0.1494], ["H", "2i", 0.2295, 0.9371, 0.2851], ["H", "2i", 0.2355, 0.5908, 0.8195], ["H", "2i", 0.2402, 0.4148, 0.0257], ["H", "2i", 0.2567, 0.7199, 0.2899], ["H", "2i", 0.2874, 0.7636, 0.1372], ["H", "2i", 0.2805, 0.023, 0.007], ["H", "2i", 0.3063, 0.2417, 0.8814], ["H", "2i", 0.3753, 0.9891, 0.6315], ["H", "2i", 0.4462, 0.7753, 0.9643], ["H", "2i", 0.482, 0.4007, 0.1786], ["O", "2i", 0.285, 0.4397, 0.4264], ["O", "2i", 0.4842, 0.8403, 0.7906], ["N", "2i", 0.2403, 0.2363, 0.5271], ["N", "2i", 0.4053, 0.3202, 0.5603]], "relaxed_in": "r²SCAN+rVV10", "starting_structure": "a measured one from the Crystallography Open Database"}, "values": {"refractive_index_at_long_wavelengths": 1.77, "electronic_permittivity": 3.17, "refractive_index_at_589_nm": 1.85, "refractive_index_at_589_nm_by_polarisation": {"at 55° from c": 1.54, "at 31° from b": 1.83, "at 23° from a": 2.17}, "birefringence_at_long_wavelengths": 0.471, "birefringence_at_589_nm": 0.627, "abbe_number": 11, "onset_of_direct_absorption_at_1_per_μm_eV": 3.39, "onset_above_band_gap_eV": 0.05, "onset_of_direct_absorption_at_10_per_μm_eV": 3.39, "direct_absorption_at_589_nm_per_μm": 0, "efficiency_of_an_ideal_solar_cell_0.5_μm_thick_by_direct_absorption_percent": 0.9}, "ground_state": {"method": "r²SCAN+rVV10", "program": "dft", "energy_above_hull_meV_per_atom": 190, "magnetic_order": "none"}, "notes_on_the_results": {"notes": ["Every transition is moved up by 0.73 eV, which makes the least direct gap 3.39 eV, as in HSE06. The band gap in HSE06 is 3.34 eV, and without phonons nothing is absorbed between the two.", "The transition across r²SCAN+rVV10's least direct gap, at the zone-boundary point k = (0, 0.5, −0.5), is allowed: its Kane energy 2|p|²/m is 1.61 eV, as a mean over polarisations.", "Some polarisation reaches 1 per μm at 3.39 eV, but from 3.85 to 4.14 eV none does, and only at 4.55 eV do they all. The first polarisation lies at 23° from a and the last at 50° from c, 87° apart. In between, the strongest absorption falls back to 0.00 per μm, at 4.02 eV.", "Up to 10 eV, the mean ε₂, smoothed by 0.1 eV, has 6 peaks, of which the lowest in energy and the most prominent are 6.1 at 3.4 eV, 4.8 at 4.6 eV, 2.1 at 6.1 eV and 1.5 at 7.9 eV.", "The mean indices, the absorption, its onsets and the efficiency are from n and k averaged over the three principal polarisations, whose permittivities are the eigenvalues of the complex tensor. The electronic permittivity is the mean of those eigenvalues in the static limit, and so needn't be the mean index squared.", "At photon energies where a polarisation has a negative ε₁ and an ε₂ under 0.05, it reflects light and hardly absorbs it, so its k counts as zero in the absorption, the onsets and the efficiency. That holds for a uniform film, and for these smeared lines, which have no far tails. Lines with tails could absorb much of that light, and so could a film of very fine grains, unless all three ε₁ are negative. Counting that k would raise the efficiency from 0.9 to 1.6%.", "The remaining notes are on the crystal's structure and ground state.", "Its volume ends 7% smaller than in the measured structure from which it began. The calculation leaves out thermal and zero-point expansion."]}, "run_times": {"this_property": ["HSE06 single point with band energies (70 atoms, 18 k-points, bands at 6 k-points): 19 s on 32 vCPUs (AMD EPYC).", "r²SCAN+rVV10 single point with independent-particle optics (70 atoms, 32 k-points, 8-point k-mesh for the optics, 251 bands, k·p interpolation between the k-points): 40 s on 16 vCPUs (AMD EPYC).", "r²SCAN+rVV10 single point with independent-particle optics (70 atoms, 32 k-points, 1 k-point for the optics, 94 empty bands): 42 s on 16 vCPUs (Intel Xeon).", "Together these used 32 vCPU-minutes."]}}